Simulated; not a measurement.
{"formula": "Nd2MgRuO6", "space_group": "P2_1/c", "property": "electric field gradients and quadrupole couplings", "method": {"name": "r²SCAN", "program": "our DFT code", "known_error": "In our tests on 74 crystals, none a known magnet or with a U, 83 quadrupole couplings lay typically 10% from the measured ones, but small ones can be far off, and in four salts with nearly degenerate d orbitals Fe's Mössbauer splittings were mostly 1.6 to 3 times too large."}, "notes": ["The gradients are for atoms at rest. Vzz is the tensor's principal value of largest size. A coupling is the size of eQVzz/h, for the isotope's tabulated quadrupole moment Q (Stone, IAEA, INDC(NDS)-0833, 2021). A site's number counts its element's sites in the structure's order.", "The gradients are those of the magnetic state, whose order, uneven filling of the orbitals or slight distortion can give a site a gradient or an asymmetry that the structure's symmetry forbids. Where it makes a site's atoms differ, the largest is given. An NQR line leaves out the hyperfine field of that order, which would split it.", "Any hyperfine field from the 4f moments of Nd is left out.", "The remaining notes are on the crystal's structure and ground state.", "Nd is calculated as trivalent, with its 4f electrons held in the core, so their moment and levels are left out. Its PAW file is pslibrary's, regenerated with an added f projector that was set by agreement with VASP.", "r²SCAN can choose the wrong magnetic order, or give one to a crystal that really has none."], "caution": "Some of these results are doubtful; see the notes after them.", "structure": {"cell": {"a": 5.47, "b": 5.692, "c": 9.437, "beta": 124.7}, "sites": [["Nd", "4e", 0.267, 0.0626, 0.7509], ["Mg", "2a", 0, 0, 0], ["Ru", "2d", 0.5, 0, 0.5], ["O", "4e", 0.1612, 0.0222, 0.2547], ["O", "4e", 0.2488, 0.6984, 0.0451], ["O", "4e", 0.3524, 0.2057, 0.0512]], "relaxed_in": "r²SCAN", "starting_structure": "a calculated one from the Open Quantum Materials Database"}, "values": {"sites": {"Nd": {"Vzz_1e21_V_per_m2": null}, "Mg": {"Vzz_1e21_V_per_m2": 0.34, "asymmetry": 0.91, "Vzz_axis": "towards a neighbouring O", "isotope": "25Mg", "quadrupole_coupling_size_MHz": 1.66, "highest_NQR_line_MHz": 0.445}, "Ru": {"Vzz_1e21_V_per_m2": 17.4, "asymmetry": 0.56, "isotope": "101Ru", "quadrupole_coupling_size_MHz": 194, "highest_NQR_line_MHz": 55.2}, "O1": {"Vzz_1e21_V_per_m2": 5.44, "asymmetry": 0.39, "isotope": "17O", "quadrupole_coupling_size_MHz": 3.37, "highest_NQR_line_MHz": 0.981}, "O2": {"Vzz_1e21_V_per_m2": 5.57, "asymmetry": 0.59, "isotope": "17O", "quadrupole_coupling_size_MHz": 3.45, "highest_NQR_line_MHz": 0.977}, "O3": {"Vzz_1e21_V_per_m2": 6.21, "asymmetry": 0.17, "isotope": "17O", "quadrupole_coupling_size_MHz": 3.84, "highest_NQR_line_MHz": 1.15}}}, "ground_state": {"method": "r²SCAN", "program": "our DFT code", "energy_above_hull_meV_per_atom": 0, "magnetic_order_without_4f_moments": "ferromagnetic", "kind_of_order_is_decided_in_this_method": false}, "notes_on_the_results": {"notes": ["In 10²¹ V/m², Vzz comes out as −10.1 (asymmetry 0.34) at Nd. That isn't given as a value, since the 4f electrons are frozen as a round shell, which leaves out their own gradient.", "Where the asymmetry is near 1, Vzz's sign and axis say little.", "The remaining notes are on the crystal's structure and ground state.", "The magnetic order is undecided, since the lowest states are too close to rank with confidence.", "Without a U, the gap in r²SCAN of a compound with moments on an open d shell can be several times too narrow.", "The ground state leaves out spin–orbit coupling, which is strong on Ru, and can change or remove the moments, and with them the order and any gap."]}, "run_times": {"this_property": ["Our DFT code, r²SCAN single point with electric field gradients (20 atoms, 192 k-points, spin-polarised): 29 s on 16 vCPUs (AMD EPYC)."]}}